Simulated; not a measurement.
{"formula": "C12H20N2O5", "space_group": "P-1", "property": "orbital make-up of the electronic states", "method": {"name": "r²SCAN+rVV10, with Löwdin's projections of the states", "program": "our DFT code", "known_error": "In our tests on 61 crystals, our DFT code and VASP agreed within 0.05 eV on a centre and 1 point on a share nine times in ten, but another choice of orbitals often changes a share by 10 to 60% of itself, and typically moves a centre by 0.1 eV, or by 0.3 for an early metal's d and 0.7 for a metal's p."}, "notes": ["Our DFT code projects the states on free atoms' orbitals, made orthogonal by Löwdin's method, and our own script averages over energy, so counts and shares are approximate.", "A shell's centre is the mean energy of the middle 80% of its filled states, over all its element's atoms, and its marks are the means around their 10% and 90% points. Its count includes its share of the bonds, so a formally empty shell has one too.", "Energies are from the valence-band top, and states are counted down to −12 eV. A shell may have gaps between its marks, so its centre is a mean and needn't be a level. Weight in a distant band can pull a mark far out, and the centre too.", "The shares of the highest filled and the lowest empty state are means over any states that are degenerate with them. Those within 0.3 eV can differ, since a flatter band nearby can outweigh that state.", "The rest of the states lies in shells that aren't named, such as most elements' outer s, or in no orbital, as between the atoms."], "caution": "Some of these results are doubtful; see the notes after them.", "structure": {"cell": {"a": 4.797, "b": 11.391, "c": 11.389, "alpha": 82.84, "beta": 91.94, "gamma": 80.9}, "sites": [["C", "2i", 0.0096, 0.3804, 0.2352], ["C", "2i", -0.0136, 0.8569, 0.4611], ["C", "2i", 0.0518, 0.6178, 0.2886], ["C", "2i", 0.1288, 0.4485, 0.646], ["C", "2i", 0.1435, 0.5739, 0.6748], ["C", "2i", 0.1825, 0.4479, 0.1687], ["C", "2i", 0.2037, 0.5715, 0.1992], ["C", "2i", 0.2791, 0.8402, 0.9427], ["C", "2i", 0.2613, 0.8495, 0.074], ["C", "2i", 0.2997, 0.8297, 0.4945], ["C", "2i", 0.3679, 0.7518, 0.6134], ["C", "2i", 0.4493, 0.7446, 0.1495], ["H", "2i", -0.0012, 0.709, 0.7854], ["H", "2i", 0.1031, 0.2264, 0.5319], ["H", "2i", 0.0409, 0.8547, 0.0979], ["H", "2i", 0.0564, 0.7087, 0.3063], ["H", "2i", 0.1221, 0.0861, 0.4781], ["H", "2i", 0.1609, 0.9208, 0.89], ["H", "2i", 0.1861, 0.7631, 0.9216], ["H", "2i", 0.2537, 0.0491, 0.675], ["H", "2i", 0.2475, 0.7913, 0.6822], ["H", "2i", 0.3326, 0.9319, 0.0938], ["H", "2i", 0.2388, 0.9917, 0.3002], ["H", "2i", 0.3327, 0.2565, 0.875], ["H", "2i", 0.3839, 0.9125, 0.4998], ["H", "2i", 0.4154, 0.585, 0.5466], ["H", "2i", 0.4117, 0.7842, 0.4266], ["H", "2i", 0.4084, 0.2536, 0.3612], ["H", "2i", 0.4429, 0.7558, 0.2431], ["H", "2i", 0.3685, 0.2601, 0.0891], ["H", "2i", 0.4731, 0.583, 0.0699], ["H", "2i", 0.3955, 0.0822, 0.2196], ["O", "2i", -0.0525, 0.9156, 0.3417], ["O", "2i", 0.279, 0.4107, 0.5672], ["O", "2i", 0.3253, 0.4108, 0.086], ["O", "2i", 0.5657, 0.8269, 0.9087], ["O", "2i", 0.4105, 0.028, 0.2945], ["N", "2i", 0.3124, 0.6309, 0.6083], ["N", "2i", 0.3798, 0.6276, 0.1343]], "relaxed_in": "r²SCAN+rVV10", "starting_structure": "a measured one from the Crystallography Open Database"}, "values": {"filled_shells": {"C 2p": {"electrons_per_atom": 2.7, "centre_eV": -5.48, "lower_mark_eV": -9.4, "upper_mark_eV": -1.9}, "H 1s": {"electrons_per_atom": 0.6, "centre_eV": -5.9, "lower_mark_eV": -10.1, "upper_mark_eV": -2.6}, "O 2p": {"electrons_per_atom": 4.8, "centre_eV": -3.92, "lower_mark_eV": -8.1, "upper_mark_eV": -1.2}, "N 2p": {"electrons_per_atom": 3.5, "centre_eV": -5.91, "lower_mark_eV": -10.3, "upper_mark_eV": -0.8}}, "shares_within_0.3_eV_of_the_valence_band_top_percent": {"C 2p": 59, "N 2p": 20, "O 2p": 18, "H 1s": 1, "the rest": 1}, "shares_within_0.3_eV_of_the_conduction_band_bottom_percent": {"C 2p": 50, "N 2p": 23, "O 2p": 22, "H 1s": 1, "the rest": 3}, "shares_of_the_highest_filled_state_percent": {"C 2p": 58, "N 2p": 22, "O 2p": 17, "H 1s": 1, "the rest": 1}, "shares_of_the_lowest_empty_state_percent": {"C 2p": 50, "N 2p": 25, "O 2p": 21, "H 1s": 2, "the rest": 3}}, "ground_state": {"method": "r²SCAN+rVV10", "program": "our DFT code", "energy_above_hull_meV_per_atom": 154, "magnetic_order": "none"}, "notes_on_the_results": {"notes": ["What a shell has below the lowest energy that is counted, as in the 2s bands of N, O and F, is left out, so its count can be short. That limit may run through a band here, so the marks and centres of H 1s and N 2p may depend on it.", "The remaining notes are on the crystal's structure and ground state.", "The crystal's relaxation moved far from the starting structure.", "Its volume ends 9% smaller than in the measured structure from which it began. The calculation leaves out thermal and zero-point expansion.", "In our tests on crystals of molecules, so narrow a gap in r²SCAN+rVV10 was typically 25 to 40% narrower than HSE06's, which may itself be too narrow."]}, "run_times": {"this_property": ["Our DFT code, r²SCAN+rVV10 single point with density of states (78 atoms, 54 k-points, 300-point k-mesh for the density of states): 4.3 min on 16 vCPUs (Intel Xeon)."]}}